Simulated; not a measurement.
{"formula": "Co3Sn2S2", "space_group": "R-3m", "property": "relaxed structure and ground state", "method": {"name": "revPBE+D3", "program": "dft", "in_general": "The crystal is relaxed with density functional theory in a plane-wave PAW code, using revPBE+D3, with spin. That is revPBE, a GGA functional, with the D3(BJ) correction for dispersion forces. DFT starts from a learned potential's guess (PET-MAD or PET-OMat) where that lies near the starting structure, and from the starting structure too where the guess goes far. A few collinear magnetic orders are tried wherever a moment survives, and the relaxation keeps the starting symmetry unless such an order lowers it. All this is at 0 K, for perfectly ordered crystals, without zero-point energy, spin–orbit coupling or a Hubbard U.", "caveats": ["The ground state's runs didn't search the filling of the open d or f shell, so a state of lower energy, perhaps with a gap, may have been missed."]}, "caution": "Some of these results are doubtful; see the notes after them.", "structure": {"cell": {"a": 5.28, "c": 12.927}, "sites": [["Co", "9d", 0.5, 0, 0.5], ["Sn", "3a", 0, 0, 0], ["Sn", "3b", 0, 0, 0.5], ["S", "6c", 0, 0, 0.2838]], "relaxed_in": "revPBE+D3", "starting_structure": "a measured one from the Crystallography Open Database", "before_relaxation": {"space_group": "R-3m", "cell": {"a": 5.357, "c": 13.127}, "sites": [["Co", "9d", 0.5, 0, 0.5], ["Sn", "3a", 0, 0, 0], ["Sn", "3b", 0, 0, 0.5], ["S", "6c", 0, 0, 0.283]]}}, "values": {"volume_Å3_per_atom": 14.86, "density_g_per_cm3": 7.64, "formation_energy_eV_per_atom": -0.46, "band_gap_eV": 0.0, "magnetic_order": "ferromagnetic", "net_spin_moment_μB_per_formula_unit": 1.0, "largest_atomic_spin_moment_μB": 0.35}, "measured": ["Measured at an unlisted temperature: a = 5.357 Å and c = 13.127 Å (Solid State Sciences 11, 513, 2009; COD 1528948). The relaxed volume is 4.3% smaller. In the measured cell, the relaxed fractional coordinates put every atom within 0.02 Å of its measured place."], "notes_on_the_results": {"notes": ["Relaxed Co₃Sn₂S₂: space group R-3m, 7 atoms in the primitive cell, 14.86 Å³ per atom, 7.64 g/cm³", "Neighbours: Co has 2 S at 2.15 Å (180° apart), 4 Sn at 2.64 Å and 4 Co at 2.64 Å. Sn1 has 6 Co at 2.64 Å and 6 S at 3.11 Å [2 more S at 3.67 Å]. Sn2 has 6 Co at 2.64 Å and 2 S at 2.79 Å. S has 3 Co at 2.15 Å and 4 Sn (1 at 2.79 and 3 at 3.11 Å). The shortest Sn–Sn distance is 3.73 Å.", "Formation energy: −0.460 eV per atom, from ferromagnetic hcp Co (space group P6_3/mmc), white Sn (space group I4_1/amd; revPBE+D3 puts this form 96 meV per atom lower than grey Sn) and orthorhombic S₈ (space group Fddd).", "Magnetism: ferromagnetic, with a net moment of 1.00 μB per formula unit (μ₀M = 0.112 T). The moments within atomic spheres, whose radii are about 0.4 of each atom's shortest bond and so grow with it, are Co 0.35 μB. DFT often gives a metal weak moments that the real one lacks, so these may not be real.", "This is the lowest state found from eight collinear starts. On the structure relaxed from parallel spins, rougher runs with fewer k-points give the states these energies in meV per Co, by the share of Co–Co pairs that are opposed: parallel, 0; half at 4.57 Å (0.2 μB on Co), +11.7; half at 4.57 Å (0.2 μB on only 2/3 of the Co), +13.3; no moments, +15.4. With the full k-points, and relaxed only where that promised a gain, the best other state lies 12.1 meV per Co higher.", "Band gap (revPBE+D3): none, so it is a metal. The density of states at the Fermi level, averaged over about 0.1 eV, is 0.32 per eV per atom. Its spin polarisation is 82%, in favour of the majority spin. It is a half-metal: the minority spin has a gap of 0.37 eV, with the Fermi level 0.30 eV above the gap's lower edge. But the average reaches an edge of that gap, so the polarisation isn't a half-metal's 100% in the other spin, and the crystal may only be near one."]}, "run_times": {"this_calculation": ["revPBE+D3 single point, 7 runs: from 8 s (7 atoms, 7×7×7 k-mesh, light settings) to 33 s (7 atoms, 1,024 k-points, spin-polarised) on 4 vCPUs (Intel Xeon), summing to 2.0 min.", "revPBE+D3 single point, 5 runs (14 atoms, spin-polarised): from 8 s (200 k-points, light settings) to 32 s (216 k-points, light settings) on 16 vCPUs, summing to 90 s.", "revPBE+D3 relaxation (7 atoms, 7×7×7 k-mesh, spin-polarised, 6 steps): 33 s on 4 vCPUs (Intel Xeon).", "revPBE+D3 single point (7 atoms, 7×7×7 k-mesh, spin-polarised, light settings): 45 s on 4 vCPUs (Intel Xeon).", "revPBE+D3 single point with band energies (7 atoms, 1,024 k-points, bands at 209 k-points, spin-polarised): 22 s on 16 vCPUs (Intel Xeon).", "revPBE+D3 single point with band energies, 2 runs (7 atoms, 1,024 k-points, spin-polarised): 25 s (bands at 59 k-points) and 32 s (bands at 38 k-points) on 4 vCPUs (Intel Xeon).", "s-dftd3, D3 dispersion energies at several volumes (7 atoms): 1 s on 4 vCPUs (Intel Xeon).", "Together these used 47 vCPU-minutes."]}}